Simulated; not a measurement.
{"material": "amorphous Ta₀.₉Sr₀.₁O₂.₃₅ on Si", "family": "amorphous insulators on silicon, germanium and other cubic channels", "design": {"channel": "Si", "host": "Ta", "guest": "Sr", "share": 0.1, "nitrogen": 0}, "what": "one periodic stack of amorphous Ta₀.₉Sr₀.₁O₂.₃₅ and Si(001), with two interfaces", "formula": "Sr3Ta28O89Si88", "method": "A stack is periodic, with two abrupt interfaces on Si(001), and has no native oxide, interlayer, hydrogen or fixed charge. The insulator has just enough extra anions to take the electrons of the faces' cut bonds. The insulator was melted and quenched between the faces by the learned potential PET-MAD, with every mass set to 25 u, under restraints that keep the channel whole, its back bonds free of anions, the anions apart and the film unpolarised. Then r²SCAN relaxed it for up to about eight steps at one k-point, with the channel's inner planes held, and lined up the two sides by the potentials at their atoms. The insulator's edges are medians over 6 cells of the glass alone, which PET-MAD quenched and r²SCAN relaxed. They are from PBE0 with 1/ε∞ of exact exchange, in one snapshot of PET-MAD's zero-point and 300 K vibrations. The channel's edges are HSE06's at r²SCAN's lattice, with the valence edge raised as spin–orbit coupling raises r²SCAN's. The code is our DFT code, but for the channel's lattice and spin–orbit shift and the glass's ε∞, which are VASP's.", "check_against_measurements": {"summary": "This method failed its check, against internal photoemission from one group on 12 channels and photoemission from seven groups on silicon. Between channels, a change in the insulator's conduction edge over the channel's valence edge was 0.68 eV off (root mean square), where 0.5 was allowed and predicting no change gives 0.70. A change of insulator was 0.69 eV off for electrons, against 0.64, and 0.87 for holes, against 0.92. Without silica, both were about twice as far off as predicting no change. Against internal photoemission, the conduction edges of insulators other than silica lay 0.5 eV too low on silicon, on average, and 0.5 eV too high on germanium. Barriers for holes were 0.7 eV too high on average, and Al₂O₃'s and HfO₂'s on silicon 0.9 to 2.3 eV too high. Nine of the alloy channels weren't compared, SiGe among them. The channel's gap, which the barrier for electrons subtracts, is unchecked, as are the density, the permittivity and the bonds.", "properties": {}}, "caveats": ["The potential feels no long-range field, and it sets where the ions near the interface end up, and so the interface's dipole. Melting eight pairs again in r²SCAN moved their mean barriers by up to 0.7 eV, and the standard errors leave that out.", "A stack has a gap if r²SCAN gives it over 0.3 eV at its one k-point. The others are averaged in, and the mean is unsound if they are the majority.", "By our own rule, a cell is partly crystallised if its cations' strongest Bragg peak is over half a perfect crystal's. Glassy ones have 0.15 to 0.4 of it, and some lie between.", "The hybrid's gaps of these glasses can miss those of real films by about 2 eV either way. Silica's is 9.9 eV against a measured 8.9 (Afanas'ev and Stesmans, 2000)."], "against_photoemission": "This very pair wasn't compared. In the check's Ta₂O₅ on Si, the barrier for holes is 0.53 eV above one group's measured value. This design may miss by another amount.", "this_stack": {"electron_barrier_ev": 0.148, "hole_barrier_ev": 4.47, "r2scan_gap_at_one_k_point_ev": 0.05}, "mean_of_all_stacks": {"electron_barrier_ev": 0.849, "hole_barrier_ev": 3.768, "percent_with_a_gap": 90.0}, "partly_crystallised": false, "strongest_bragg_peak_of_the_cations": 0.351, "mean_atom_of_the_channel_faces": {"bonds_to_insulator_anions": 2.062, "bonds_to_insulator_cations": 0.0, "bonds_along_the_face": 0.0, "share_with_under_four_bonds": 0.0}, "largest_force_left_ev_angstrom": 0.455, "quench_ps": 13.8, "structure_from_learned_potential": {"lattice_angstrom": [[10.88, 0.0, 0.0], [0.0, 10.88, 0.0], [0.0, 0.0, 32.099]], "sites_fractional": [["Si", 0.0174, 0.0331, 0.4261], ["Si", 0.22, 0.2396, 0.4244], ["Si", 0.9828, 0.4706, 0.4235], ["Si", 0.2847, 0.764, 0.4235], ["Si", 0.4872, 0.9694, 0.4252], ["Si", 0.7815, 0.2642, 0.4251], ["Si", 0.5589, 0.5043, 0.4487], ["Si", 0.7204, 0.7401, 0.4249], ["Si", 0.1196, 0.3717, 0.3774], ["Si", 0.3754, 0.1257, 0.3876], ["Si", 0.1273, 0.8769, 0.3871], ["Si", 0.3814, 0.6238, 0.3786], ["Si", 0.6241, 0.379, 0.3893], ["Si", 0.8807, 0.1285, 0.3786], ["Si", 0.6188, 0.87, 0.3777], ["Si", 0.8733, 0.627, 0.3866], ["Si", 0.9992, 0.2493, 0.3356], ["Si", 0.2509, 0.0013, 0.3418], ["Si", 0.0009, 0.7514, 0.3427], ["Si", 0.2506, 0.5016, 0.3389], ["Si", 0.4997, 0.2523, 0.3436], ["Si", 0.7499, 0.9999, 0.3392], ["Si", 0.4976, 0.7465, 0.3362], ["Si", 0.7484, 0.5013, 0.3424], ["Si", 0.125, 0.125, 0.2966], ["Si", 0.375, 0.375, 0.2966], ["Si", 0.125, 0.625, 0.2966], ["Si", 0.375, 0.875, 0.2966], ["Si", 0.625, 0.125, 0.2966], ["Si", 0.875, 0.375, 0.2966], ["Si", 0.625, 0.625, 0.2966], ["Si", 0.875, 0.875, 0.2966], ["Si", 0.0, 0.0, 0.2542], ["Si", 0.25, 0.25, 0.2542], ["Si", 0.0, 0.5, 0.2542], ["Si", 0.25, 0.75, 0.2542], ["Si", 0.5, 0.0, 0.2542], ["Si", 0.75, 0.25, 0.2542], ["Si", 0.5, 0.5, 0.2542], ["Si", 0.75, 0.75, 0.2542], ["Si", 0.125, 0.375, 0.2118], ["Si", 0.375, 0.125, 0.2118], ["Si", 0.125, 0.875, 0.2118], ["Si", 0.375, 0.625, 0.2118], ["Si", 0.625, 0.375, 0.2118], ["Si", 0.875, 0.125, 0.2118], ["Si", 0.625, 0.875, 0.2118], ["Si", 0.875, 0.625, 0.2118], ["Si", 0.0, 0.25, 0.1695], ["Si", 0.25, 0.0, 0.1695], ["Si", 0.0, 0.75, 0.1695], ["Si", 0.25, 0.5, 0.1695], ["Si", 0.5, 0.25, 0.1695], ["Si", 0.75, 0.0, 0.1695], ["Si", 0.5, 0.75, 0.1695], ["Si", 0.75, 0.5, 0.1695], ["Si", 0.125, 0.125, 0.1271], ["Si", 0.375, 0.375, 0.1271], ["Si", 0.125, 0.625, 0.1271], ["Si", 0.375, 0.875, 0.1271], ["Si", 0.625, 0.125, 0.1271], ["Si", 0.875, 0.375, 0.1271], ["Si", 0.625, 0.625, 0.1271], ["Si", 0.875, 0.875, 0.1271], ["Si", 0.0089, 0.9898, 0.0868], ["Si", 0.2497, 0.2478, 0.0831], ["Si", 0.9937, 0.4987, 0.0834], ["Si", 0.2493, 0.7513, 0.0833], ["Si", 0.4975, 0.0042, 0.0837], ["Si", 0.7548, 0.2483, 0.0837], ["Si", 0.4956, 0.5048, 0.0869], ["Si", 0.7511, 0.7489, 0.0842], ["Si", 0.1154, 0.3667, 0.042], ["Si", 0.3798, 0.1329, 0.0375], ["Si", 0.1244, 0.8757, 0.0384], ["Si", 0.3711, 0.6188, 0.0421], ["Si", 0.622, 0.385, 0.0467], ["Si", 0.8912, 0.1122, 0.046], ["Si", 0.6213, 0.871, 0.0438], ["Si", 0.8695, 0.6249, 0.0393], ["Si", 0.0293, 0.2111, 0.9965], ["Si", 0.2785, 0.9805, 0.997], ["Si", 0.026, 0.7154, 0.9985], ["Si", 0.2366, 0.4943, 0.002], ["Si", 0.4793, 0.3, 0.0009], ["Si", 0.7526, 0.9965, 0.0061], ["Si", 0.4792, 0.7632, 0.0008], ["Si", 0.7293, 0.5068, 0.9983], ["O", 0.3813, 0.8698, 0.4405], ["Ta", 0.2438, 0.5079, 0.4778], ["O", 0.4401, 0.3103, 0.8397], ["O", 0.8114, 0.2654, 0.8948], ["O", 0.2747, 0.9989, 0.7456], ["O", 0.0259, 0.9811, 0.9241], ["O", 0.7992, 0.7967, 0.7044], ["O", 0.879, 0.372, 0.4402], ["O", 0.533, 0.0959, 0.8078], ["O", 0.7482, 0.1791, 0.4653], ["O", 0.8574, 0.5579, 0.8845], ["O", 0.6535, 0.5657, 0.9591], ["O", 0.0074, 0.4171, 0.8544], ["Ta", 0.5178, 0.3092, 0.8942], ["O", 0.3259, 0.7362, 0.7128], ["Ta", 0.4637, 0.2368, 0.787], ["O", 0.2506, 0.8417, 0.6466], ["O", 0.5773, 0.0032, 0.464], ["Ta", 0.2133, 0.4275, 0.7392], ["O", 0.7507, 0.995, 0.5356], ["O", 0.4304, 0.4711, 0.9124], ["O", 0.469, 0.5502, 0.5646], ["O", 0.2319, 0.5736, 0.7757], ["O", 0.9132, 0.197, 0.9641], ["Ta", 0.1274, 0.5636, 0.8219], ["Ta", 0.0428, 0.2481, 0.8272], ["Ta", 0.9542, 0.8872, 0.699], ["O", 0.7389, 0.9666, 0.8097], ["O", 0.1692, 0.2581, 0.8793], ["O", 0.3648, 0.3917, 0.9927], ["O", 0.4348, 0.9621, 0.6817], ["Ta", 0.6342, 0.0099, 0.8559], ["Ta", 0.8111, 0.6677, 0.8411], ["O", 0.6628, 0.6927, 0.874], ["Ta", 0.7827, 0.091, 0.6673], ["O", 0.9792, 0.7415, 0.9501], ["O", 0.7128, 0.6573, 0.551], ["O", 0.8192, 0.9007, 0.9741], ["O", 0.5108, 0.1926, 0.722], ["Ta", 0.2109, 0.6747, 0.6655], ["O", 0.2446, 0.9668, 0.868], ["Ta", 0.1705, 0.1379, 0.7264], ["O", 0.5436, 0.8209, 0.6205], ["Ta", 0.3418, 0.8217, 0.8515], ["O", 0.6049, 0.1605, 0.8864], ["O", 0.5703, 0.2971, 0.9566], ["O", 0.7595, 0.8305, 0.463], ["Ta", 0.6279, 0.5186, 0.5472], ["O", 0.1873, 0.4605, 0.952], ["Ta", 0.1624, 0.0875, 0.9081], ["O", 0.0528, 0.0394, 0.6992], ["Ta", 0.2628, 0.3916, 0.9075], ["O", 0.2398, 0.6801, 0.4632], ["O", 0.1483, 0.5385, 0.6993], ["Ta", 0.8266, 0.4041, 0.8571], ["O", 0.6212, 0.6398, 0.4436], ["O", 0.3776, 0.8301, 0.7949], ["O", 0.75, 0.7289, 0.7857], ["O", 0.6877, 0.1024, 0.977], ["Sr", 0.7386, 0.8466, 0.5883], ["O", 0.1505, 0.6397, 0.6098], ["O", 0.6311, 0.0737, 0.6468], ["O", 0.8759, 0.962, 0.6449], ["O", 0.0714, 0.5055, 0.4632], ["Ta", 0.3064, 0.6208, 0.5808], ["O", 0.1147, 0.3922, 0.7904], ["Ta", 0.753, 0.0037, 0.4799], ["O", 0.3768, 0.4452, 0.7136], ["O", 0.9295, 0.0032, 0.4658], ["O", 0.6417, 0.4353, 0.8838], ["O", 0.3406, 0.7856, 0.5699], ["O", 0.0544, 0.7569, 0.6882], ["Ta", 0.7555, 0.4139, 0.6457], ["O", 0.2336, 0.499, 0.8639], ["O", 0.5005, 0.7308, 0.9513], ["O", 0.3796, 0.8725, 0.0004], ["O", 0.8766, 0.2673, 0.8169], ["Ta", 0.7375, 0.8807, 0.7576], ["O", 0.0342, 0.0996, 0.8599], ["O", 0.2527, 0.3344, 0.4629], ["O", 0.57, 0.8789, 0.7449], ["O", 0.3561, 0.6018, 0.638], ["O", 0.1894, 0.7297, 0.8406], ["Sr", 0.8614, 0.5873, 0.7342], ["O", 0.419, 0.5119, 0.4671], ["O", 0.5014, 0.9123, 0.8652], ["O", 0.5306, 0.299, 0.6532], ["Ta", 0.451, 0.1323, 0.662], ["O", 0.0923, 0.1427, 0.7811], ["Ta", 0.5516, 0.6124, 0.9112], ["O", 0.7522, 0.9603, 0.896], ["O", 0.8743, 0.5194, 0.6537], ["O", 0.631, 0.4557, 0.4928], ["O", 0.6671, 0.4704, 0.6947], ["O", 0.7737, 0.5045, 0.8121], ["Ta", 0.8971, 0.8746, 0.9218], ["O", 0.2944, 0.1687, 0.6812], ["O", 0.2381, 0.5221, 0.5361], ["O", 0.3651, 0.2458, 0.9169], ["Ta", 0.7557, 0.2442, 0.9492], ["O", 0.1365, 0.618, 0.0001], ["O", 0.8011, 0.3914, 0.9759], ["Ta", 0.3929, 0.8746, 0.7357], ["O", 0.7013, 0.4186, 0.5896], ["O", 0.4069, 0.0622, 0.6087], ["Sr", 0.0575, 0.9149, 0.8184], ["O", 0.3042, 0.259, 0.7631], ["O", 0.938, 0.8904, 0.7571], ["Ta", 0.5262, 0.3695, 0.7085], ["O", 0.2647, 0.9969, 0.9466], ["O", 0.9756, 0.6377, 0.8066], ["O", 0.9068, 0.8002, 0.866], ["O", 0.5656, 0.3673, 0.7677], ["O", 0.1352, 0.1789, 0.9616], ["O", 0.8257, 0.2595, 0.6591], ["O", 0.1129, 0.3015, 0.7148], ["Ta", 0.3944, 0.8887, 0.6174], ["O", 0.4163, 0.6888, 0.8779], ["O", 0.1225, 0.1341, 0.4409], ["O", 0.7798, 0.0401, 0.7215]]}, "structure_after_r2scan": {"lattice_angstrom": [[10.88, 0.0, 0.0], [0.0, 10.88, 0.0], [0.0, 0.0, 32.099]], "sites_fractional": [["Si", 0.0208, 0.0343, 0.4242], ["Si", 0.222, 0.2423, 0.4227], ["Si", 0.9862, 0.4709, 0.4216], ["Si", 0.2904, 0.7602, 0.4208], ["Si", 0.4887, 0.9685, 0.4228], ["Si", 0.7848, 0.2642, 0.4224], ["Si", 0.5543, 0.5106, 0.4448], ["Si", 0.7229, 0.7418, 0.4229], ["Si", 0.1234, 0.3741, 0.376], ["Si", 0.3768, 0.1267, 0.3871], ["Si", 0.1306, 0.8752, 0.3865], ["Si", 0.396, 0.6115, 0.3809], ["Si", 0.6256, 0.379, 0.3886], ["Si", 0.8836, 0.1274, 0.3769], ["Si", 0.6194, 0.8692, 0.376], ["Si", 0.876, 0.6283, 0.3861], ["Si", 0.0013, 0.2511, 0.3348], ["Si", 0.252, 0.0019, 0.3415], ["Si", 0.0025, 0.7522, 0.3419], ["Si", 0.2551, 0.5052, 0.3388], ["Si", 0.5005, 0.2526, 0.343], ["Si", 0.7505, 0.9999, 0.3384], ["Si", 0.4958, 0.7439, 0.3359], ["Si", 0.7499, 0.5019, 0.3421], ["Si", 0.125, 0.125, 0.2966], ["Si", 0.375, 0.375, 0.2966], ["Si", 0.125, 0.625, 0.2966], ["Si", 0.375, 0.875, 0.2966], ["Si", 0.625, 0.125, 0.2966], ["Si", 0.875, 0.375, 0.2966], ["Si", 0.625, 0.625, 0.2966], ["Si", 0.875, 0.875, 0.2966], ["Si", 0.0, 0.0, 0.2542], ["Si", 0.25, 0.25, 0.2542], ["Si", 0.0, 0.5, 0.2542], ["Si", 0.25, 0.75, 0.2542], ["Si", 0.5, 0.0, 0.2542], ["Si", 0.75, 0.25, 0.2542], ["Si", 0.5, 0.5, 0.2542], ["Si", 0.75, 0.75, 0.2542], ["Si", 0.125, 0.375, 0.2118], ["Si", 0.375, 0.125, 0.2118], ["Si", 0.125, 0.875, 0.2118], ["Si", 0.375, 0.625, 0.2118], ["Si", 0.625, 0.375, 0.2118], ["Si", 0.875, 0.125, 0.2118], ["Si", 0.625, 0.875, 0.2118], ["Si", 0.875, 0.625, 0.2118], ["Si", 0.0, 0.25, 0.1695], ["Si", 0.25, 0.0, 0.1695], ["Si", 0.0, 0.75, 0.1695], ["Si", 0.25, 0.5, 0.1695], ["Si", 0.5, 0.25, 0.1695], ["Si", 0.75, 0.0, 0.1695], ["Si", 0.5, 0.75, 0.1695], ["Si", 0.75, 0.5, 0.1695], ["Si", 0.125, 0.125, 0.1271], ["Si", 0.375, 0.375, 0.1271], ["Si", 0.125, 0.625, 0.1271], ["Si", 0.375, 0.875, 0.1271], ["Si", 0.625, 0.125, 0.1271], ["Si", 0.875, 0.375, 0.1271], ["Si", 0.625, 0.625, 0.1271], ["Si", 0.875, 0.875, 0.1271], ["Si", 0.0082, 0.9938, 0.086], ["Si", 0.2536, 0.2465, 0.082], ["Si", 0.9965, 0.4965, 0.0836], ["Si", 0.2495, 0.7498, 0.0822], ["Si", 0.5001, 0.0015, 0.0847], ["Si", 0.751, 0.2512, 0.0835], ["Si", 0.4943, 0.5028, 0.0868], ["Si", 0.7503, 0.7495, 0.0856], ["Si", 0.1177, 0.3654, 0.0402], ["Si", 0.3884, 0.127, 0.0378], ["Si", 0.126, 0.8807, 0.0377], ["Si", 0.3745, 0.6142, 0.0404], ["Si", 0.6146, 0.3836, 0.0447], ["Si", 0.8893, 0.1195, 0.0451], ["Si", 0.6224, 0.87, 0.0445], ["Si", 0.8691, 0.6265, 0.0418], ["Si", 0.0325, 0.2096, 0.9958], ["Si", 0.2879, 0.978, 0.9977], ["Si", 0.0136, 0.7272, 0.0003], ["Si", 0.2168, 0.5143, 0.0014], ["Si", 0.4901, 0.2811, 0.9956], ["Si", 0.7571, 0.9927, 0.0078], ["Si", 0.4864, 0.7588, 0.0014], ["Si", 0.7376, 0.5046, 0.0013], ["O", 0.3847, 0.8674, 0.4383], ["Ta", 0.2435, 0.5102, 0.4778], ["O", 0.517, 0.3218, 0.8298], ["O", 0.7673, 0.293, 0.9], ["O", 0.2795, 0.9884, 0.7475], ["O", 0.0331, 0.9709, 0.9297], ["O", 0.8056, 0.7868, 0.7045], ["O", 0.8835, 0.3704, 0.4377], ["O", 0.554, 0.0859, 0.7999], ["O", 0.7498, 0.1805, 0.4628], ["O", 0.8868, 0.5623, 0.8855], ["O", 0.686, 0.5556, 0.9568], ["O", 0.0322, 0.4129, 0.8604], ["Ta", 0.5663, 0.316, 0.8889], ["O", 0.3234, 0.7241, 0.7188], ["Ta", 0.5013, 0.2347, 0.7803], ["O", 0.2326, 0.8204, 0.6477], ["O", 0.5794, 0.0042, 0.4614], ["Ta", 0.233, 0.4176, 0.7452], ["O", 0.7514, 0.9977, 0.5335], ["O", 0.4667, 0.4664, 0.913], ["O", 0.4798, 0.513, 0.5721], ["O", 0.2648, 0.5526, 0.7842], ["O", 0.9457, 0.2126, 0.9522], ["Ta", 0.1565, 0.5474, 0.8305], ["Ta", 0.0677, 0.242, 0.8356], ["Ta", 0.9591, 0.8782, 0.6985], ["O", 0.7546, 0.9532, 0.8082], ["O", 0.1829, 0.247, 0.8919], ["O", 0.3661, 0.3398, 0.976], ["O", 0.4344, 0.9275, 0.6825], ["Ta", 0.6464, 0.9994, 0.8534], ["Ta", 0.8438, 0.672, 0.8419], ["O", 0.6979, 0.7065, 0.8757], ["Ta", 0.7735, 0.0809, 0.6686], ["O", 0.9707, 0.7325, 0.9503], ["O", 0.6916, 0.6605, 0.5461], ["O", 0.8271, 0.8992, 0.9759], ["O", 0.5133, 0.1742, 0.7118], ["Ta", 0.2178, 0.6604, 0.6702], ["O", 0.2506, 0.9517, 0.8722], ["Ta", 0.1726, 0.1271, 0.7295], ["O", 0.562, 0.8026, 0.6186], ["Ta", 0.3542, 0.814, 0.8566], ["O", 0.6166, 0.15, 0.8764], ["O", 0.5907, 0.2889, 0.9541], ["O", 0.7633, 0.833, 0.4606], ["Ta", 0.6346, 0.5093, 0.5449], ["O", 0.2075, 0.4826, 0.9511], ["Ta", 0.1693, 0.0742, 0.9138], ["O", 0.0493, 0.036, 0.7032], ["Ta", 0.3043, 0.3797, 0.9171], ["O", 0.2402, 0.6797, 0.4608], ["O", 0.1509, 0.5359, 0.7106], ["Ta", 0.8476, 0.41, 0.8592], ["O", 0.6221, 0.6441, 0.442], ["O", 0.3709, 0.8226, 0.7991], ["O", 0.7733, 0.7139, 0.7861], ["O", 0.7003, 0.0969, 0.9754], ["Sr", 0.746, 0.8455, 0.5841], ["O", 0.1761, 0.5762, 0.6189], ["O", 0.626, 0.0617, 0.6442], ["O", 0.8756, 0.958, 0.6465], ["O", 0.0718, 0.5064, 0.4621], ["Ta", 0.3222, 0.5914, 0.5846], ["O", 0.1316, 0.3785, 0.7953], ["Ta", 0.7544, 0.0058, 0.4777], ["O", 0.3789, 0.4359, 0.7079], ["O", 0.9313, 0.0049, 0.4636], ["O", 0.6612, 0.469, 0.8763], ["O", 0.3398, 0.7544, 0.572], ["O", 0.053, 0.7414, 0.6889], ["Ta", 0.7869, 0.41, 0.6397], ["O", 0.2656, 0.4706, 0.8681], ["O", 0.5261, 0.723, 0.9537], ["O", 0.3785, 0.859, 0.9983], ["O", 0.8983, 0.2551, 0.8295], ["Ta", 0.7433, 0.863, 0.7577], ["O", 0.0549, 0.0862, 0.8629], ["O", 0.2553, 0.3383, 0.461], ["O", 0.5735, 0.8514, 0.7486], ["O", 0.3817, 0.6391, 0.6427], ["O", 0.2076, 0.71, 0.8502], ["Sr", 0.9189, 0.5873, 0.7366], ["O", 0.4187, 0.5154, 0.4673], ["O", 0.5091, 0.9089, 0.8643], ["O", 0.4751, 0.2714, 0.6423], ["Ta", 0.4374, 0.103, 0.6577], ["O", 0.1101, 0.1391, 0.7865], ["Ta", 0.5816, 0.6137, 0.9102], ["O", 0.7623, 0.9568, 0.8955], ["O", 0.8953, 0.5113, 0.6617], ["O", 0.628, 0.4576, 0.4897], ["O", 0.6452, 0.4508, 0.6694], ["O", 0.81, 0.4961, 0.8119], ["Ta", 0.9, 0.8707, 0.923], ["O", 0.284, 0.1339, 0.6806], ["O", 0.2425, 0.522, 0.5363], ["O", 0.411, 0.2443, 0.9014], ["Ta", 0.7757, 0.243, 0.9559], ["O", 0.1274, 0.6335, 0.0007], ["O", 0.8187, 0.3804, 0.9874], ["Ta", 0.3964, 0.8612, 0.7399], ["O", 0.7469, 0.4256, 0.5822], ["O", 0.3973, 0.0108, 0.6083], ["Sr", 0.0837, 0.9087, 0.817], ["O", 0.3331, 0.2588, 0.7648], ["O", 0.9472, 0.8769, 0.7568], ["Ta", 0.5196, 0.3509, 0.6941], ["O", 0.2928, 0.9951, 0.9462], ["O", 0.0078, 0.6314, 0.8105], ["O", 0.9315, 0.8073, 0.8648], ["O", 0.5984, 0.3501, 0.7483], ["O", 0.1504, 0.1455, 0.9724], ["O", 0.8218, 0.2482, 0.6589], ["O", 0.1315, 0.2939, 0.7187], ["Ta", 0.4026, 0.8415, 0.6233], ["O", 0.4448, 0.6817, 0.8784], ["O", 0.1232, 0.1378, 0.4391], ["O", 0.7725, 0.0252, 0.7226]]}, "definitions": "The barrier for holes is the channel's valence edge less the insulator's, and that for electrons is the insulator's conduction edge less the channel's. By our own rule, the glass's valence edge passes over one filled level for every 20 anions, which in oxides usually puts it 0.2 to 0.7 eV under the highest, and with nitrogen can put it further. Its conduction edge passes over up to as many empty levels that are spread over fewer than ten atoms.", "run_times": ["r²SCAN and HSE06 on the channel's crystal in our DFT code (8 atoms): 26 s on 16 vCPUs (Intel Xeon).", "melt, quench and vibrations of the glass with PET-MAD, 6 runs (97 atoms): 2,061 to 2,220 s each on 4 vCPUs (AMD EPYC).", "r²SCAN relaxation of the glass in our DFT code, 6 runs (97 atoms): 237 to 556 s each on 16 vCPUs (AMD EPYC, Intel Xeon).", "levels of the glass in our DFT code, once with HSE06 and twice with dielectric-dependent PBE0, 6 runs (97 atoms): 220 to 418 s each on 16 vCPUs (AMD EPYC, Intel Xeon).", "melt and quench of the insulator on the channel with PET-MAD, 10 runs (208 atoms): 887 to 1,554 s each on 16 vCPUs (AMD EPYC).", "r²SCAN relaxation of the stack in our DFT code, 10 runs (208 atoms): 85 to 302 s each on 16 vCPUs (AMD EPYC)."]}